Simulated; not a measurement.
{"reaction": "SnH3(NEt2) → SnH3 + NEt2", "what": "Loss of NEt2 from (diethylamido)trihydridotin as a radical, in the gas", "ligands": {"NEt2": "diethylamido"}, "about": "Each species is calculated as one uncharged molecule in vacuum, in its lowest form found, whatever its form in a real solid, liquid or vapour. Molecules are chosen to fill series, and some have never been made.", "series": ["Loss of NEt2 from MH3(NEt2) as a radical, in the gas", "Loss of X from SnH3X as a radical, in the gas", "Loss of NEt2 from Sn(NEt2)Z3 as a radical, in the gas"], "method": {"program": "The DFT code, in Gaussian basis sets, with all electrons and scalar relativity (X2C).", "structures": "Shapes, conformers and spins were searched with the learned potential OrbMol-v2. The lowest few of each spin were then relaxed in PBE0-D3(BJ), which also gave the harmonic vibrations. That used x2c-TZVPPall on C and H, and the energies' basis on other atoms.", "energies": "Single points on those structures, each with a search for lower electronic states, in x2c-TZVPPall (quadruple zeta from K on) with added diffuse functions, and with no counterpoise correction. Open shells are unrestricted, and so is a singlet where that lowers it. Each species has the spin that is lowest in ωB97M-V, which is the main method. ωB97M(2) is a double hybrid.", "CCSD(T)": "On restricted Hartree–Fock orbitals, in x2c-TZVPPall, plus MP2's change on going to x2c-QZVPPall with added diffuse functions. Hf to Hg instead have cc-pwCVTZ-PP and cc-pwCVQZ-PP, with core potentials. The valence is correlated, with any shells just under it, and the rest is frozen. It isn't extrapolated to a complete basis.", "thermal_terms": "An ideal gas at 1 bar, of rigid rotors with PBE0-D3(BJ)'s unscaled harmonic vibrations. The entropy of modes under about 100 cm⁻¹ is damped by Grimme's formula. Only one conformer counts, so entropies and free energies of floppy molecules are rough. All the methods share these terms, and the spin–orbit shift.", "charges_and_bond_orders": "Intrinsic charges and spin populations come from the DFT code's own form of intrinsic atomic orbitals, and bond orders are Wiberg–Mayer indices in similar orbitals.", "spin_orbit_coupling": "Its shift is that of self-consistent two-component PBE0, in a triple-zeta basis with spin–orbit core potentials on heavy atoms. A light degenerate radical has its first-order lowering instead, and a free F, Cl or Br atom has its hydride's shift plus that lowering (an atom's from the DFT code's built-in PBE atom)."}, "check_against_measurements": "This reaction counts as unchecked, as the check had too few cases like it. On 36 measured main-group bond enthalpies (nearly all to H, halogens or alkyls, and none of them to Ga or In), ωB97M-V is off by a mean of 10 kJ/mol (3.1%), and passes the marks that were set beforehand.", "check_of_the_search": "Of 139 random reactions that were searched again, with 2.5 times the effort and other random starts, 0 of 263 species and 2 of 32 saddles came out over 4 kJ/mol lower. The largest fall in a barrier was 41 kJ/mol (13%). The reaction enthalpies moved by a mean of 0.1 kJ/mol (0.04%). That leaves out 1 whose repeat hadn't ended.", "products_less_reactants": {"enthalpy_at_298_K_kJ_per_mol": {"ωB97M-V": 245.2, "PBE0-D3(BJ)": 233.2, "r²SCAN-D4": 218.9, "ωB97M(2)": 254.7, "CCSD(T)": 254.7}, "agreement": "The 5 values agree on its sign. They span 36 kJ/mol, or 15% of ωB97M-V's.", "its_parts_kJ_per_mol": {"ωB97M-V electronic energy": 259.2, "spin–orbit shift": -0.4, "PBE0-D3(BJ) zero-point energy": -17.4, "heating to 298 K": 3.8}, "PBE0-D3(BJ)_entropy_at_298_K_J_per_mol_K": 168, "ωB97M-V_Gibbs_energy_at_1_bar_kJ_per_mol": {"298 K": 195, "500 K": 161, "700 K": 128}, "D3(BJ)_dispersion's_part_of_PBE0's_value_kJ_per_mol": 15.7}, "the_broken_bond_in_PBE0-D3(BJ)": {"ligand": "NEt2", "distances_Å": {"Sn–N": 2.038}, "bond_order": 0.82, "relaxed_force_constant_N_per_m": 257, "ligand's_intrinsic_charge_e": -0.35, "ligand's_Bader_charge_e": -0.53, "electronic_energy_to_part_the_unrelaxed_fragments_kJ_per_mol": 258, "their_relaxation_afterwards_kJ_per_mol": {"the rest": 0, "the ligand": -12}}, "ceilings_on_the_rate": {"method": "A rough ceiling, as no path was searched: the equilibrium constant, times the rate at which the two products would rejoin if every collision of hard spheres 5 Å across did so, and at most kT/h. A barrier to rejoining, a change of spin or the need to line up makes the real rate lower, perhaps by powers of ten. It's the forward rate alone, in the high-pressure limit, so a small molecule at a reactor's pressure can be far slower, and a surface far faster. The rates aren't checked against measurements, and an error of 10 kJ/mol changes one 8-fold at 300 °C. The methods share their entropies, whose error can be tenfold too, and isn't in the spread.", "200 °C": {"log10_of_the_rate_per_s": {"ωB97M-V": -8.5, "PBE0-D3(BJ)": -7.2, "r²SCAN-D4": -5.6, "ωB97M(2)": -9.6, "CCSD(T)": -9.6}, "spread_across_methods_in_powers_of_ten": 4.0, "in_ωB97M-V": {"set_by": "the products' parting", "ΔH_kJ_per_mol": 244, "log10_of_the_prefactor_of_exp(−ΔH/RT)_per_s": 18.4}}, "300 °C": {"log10_of_the_rate_per_s": {"ωB97M-V": -3.9, "PBE0-D3(BJ)": -2.8, "r²SCAN-D4": -1.5, "ωB97M(2)": -4.7, "CCSD(T)": -4.7}, "spread_across_methods_in_powers_of_ten": 3.3, "in_ωB97M-V": {"set_by": "the products' parting", "ΔH_kJ_per_mol": 243, "log10_of_the_prefactor_of_exp(−ΔH/RT)_per_s": 18.3}}, "400 °C": {"log10_of_the_rate_per_s": {"ωB97M-V": -0.6, "PBE0-D3(BJ)": 0.4, "r²SCAN-D4": 1.5, "ωB97M(2)": -1.3, "CCSD(T)": -1.3}, "spread_across_methods_in_powers_of_ten": 2.8, "in_ωB97M-V": {"set_by": "the products' parting", "ΔH_kJ_per_mol": 242, "log10_of_the_prefactor_of_exp(−ΔH/RT)_per_s": 18.2}}}, "species": [{"species": "SnH3(NEt2)", "name": "(diethylamido)trihydridotin", "formula": "C4H13NSn", "spin": "singlet", "starts_relaxed": {"by the learned potential": 32, "by DFT, until clearly higher": 3}, "in_PBE0-D3(BJ)": {"bonds_to_the_centre": [{"ligand": "H", "count": 2, "distances_Å": {"Sn–H": 1.707}, "bond_order": 0.94, "relaxed_force_constant_N_per_m": 219, "ligand's_intrinsic_charge_e": -0.14}, {"ligand": "H", "count": 1, "distances_Å": {"Sn–H": 1.719}, "bond_order": 0.91, "relaxed_force_constant_N_per_m": 208, "ligand's_intrinsic_charge_e": -0.16}, {"ligand": "NEt2", "count": 1, "distances_Å": {"Sn–N": 2.038}, "bond_order": 0.82, "relaxed_force_constant_N_per_m": 257, "ligand's_intrinsic_charge_e": -0.35}], "angles_degrees": {"H–Sn–H": [109, 111], "H–Sn–N": [105, 109, 112]}, "centre's_charge_e": {"intrinsic": 0.79, "Bader": 1.59}, "dipole_moment_D": 0.52, "highest_filled_level_eV": -5.99, "orbital_gap_eV": 5.71, "zero_point_energy_kJ_per_mol": 416.1, "entropy_at_298_K_J_per_mol_K": 409, "strongest_harmonic_infrared_bands_[cm⁻¹,km/mol]": [[690, 210], [1892, 167], [1945, 278], [2997, 99], [3108, 80]], "atoms_Å": "Sn 0.000 0.000 0.000; H -1.240 0.345 -1.122; H 1.429 0.836 -0.462; H -0.469 0.422 1.587; C 1.997 -2.325 1.902; C 0.591 -2.576 1.370; N 0.291 -2.017 0.067; C 1.018 -2.644 -1.016; C 0.482 -2.252 -2.377; H 2.759 -2.732 1.235; H 2.188 -1.254 2.014; H 2.130 -2.790 2.881; H -0.136 -2.188 2.090; H 0.417 -3.660 1.319; H 0.918 -3.732 -0.895; H 2.101 -2.436 -0.990; H 0.636 -1.189 -2.585; H -0.588 -2.458 -2.446; H 0.996 -2.805 -3.165"}}, {"species": "SnH3", "name": "tin trihydride", "formula": "H3Sn", "spin": "doublet", "⟨S²⟩_in_ωB97M-V": 0.751, "starts_relaxed": {"by the learned potential": 16, "by DFT, until clearly higher": 3}, "in_PBE0-D3(BJ)": {"bonds_to_the_centre": [{"ligand": "H", "count": 3, "distances_Å": {"Sn–H": 1.716}, "bond_order": 0.96, "relaxed_force_constant_N_per_m": 209, "ligand's_intrinsic_charge_e": -0.13}], "angles_degrees": {"H–Sn–H": [110]}, "centre's_charge_e": {"intrinsic": 0.38, "Bader": 1.01}, "centre's_intrinsic_spin_population": 0.93, "dipole_moment_D": 0.27, "highest_filled_level_eV": -6.13, "orbital_gap_eV": 3.09, "zero_point_energy_kJ_per_mol": 46.1, "entropy_at_298_K_J_per_mol_K": 240, "strongest_harmonic_infrared_bands_[cm⁻¹,km/mol]": [[632, 93], [697, 132], [1870, 29], [1907, 440]], "atoms_Å": "Sn 0.000 0.000 0.000; H 1.246 -0.914 -0.747; H 0.474 1.646 0.113; H -0.314 -0.622 1.568"}}, {"species": "NEt2", "name": "diethylaminyl radical", "formula": "C4H10N", "smiles": "CC[N]CC", "spin": "doublet", "⟨S²⟩_in_ωB97M-V": 0.754}], "run_times": ["search over shapes, conformers and spins, with the learned potential OrbMol-v2, 3 runs (4 to 19 atoms): 18 to 117 s each on 4 vCPUs (AMD EPYC).", "PBE0-D3(BJ) relaxations and vibrations, in the DFT code (19 atoms): 330 s on 8 vCPUs (AMD EPYC).", "single points in four functionals, with PBE0's charges and bond orders, in the DFT code (19 atoms): 118 s on 8 vCPUs (AMD EPYC).", "PBE0-D3(BJ) relaxations and vibrations, in the DFT code, 2 runs (4 to 15 atoms): 40 to 48 s each on 4 vCPUs (AMD EPYC).", "single points in four functionals, with PBE0's charges and bond orders, in the DFT code, 2 runs (4 to 15 atoms): 15 to 64 s each on 4 vCPUs (AMD EPYC).", "PBE0 single points without and with spin–orbit coupling, in the DFT code (19 atoms): 17 s on 8 vCPUs (AMD EPYC).", "CCSD(T) in a triple-zeta basis, and MP2 in a quadruple-zeta one, in the DFT code, 2 runs (15 to 19 atoms): 129 to 317 s each on 16 vCPUs (AMD EPYC).", "PBE0 single points without and with spin–orbit coupling, in the DFT code, 2 runs (4 to 15 atoms): 5 to 57 s each on 4 vCPUs (AMD EPYC).", "CCSD(T) in a triple-zeta basis, and MP2 in a quadruple-zeta one, in the DFT code (4 atoms): 10 s on 4 vCPUs (AMD EPYC).", "PBE0-D3(BJ) single points of the two unrelaxed fragments, in the DFT code (15 atoms): 10 s on 4 vCPUs (AMD EPYC)."]}